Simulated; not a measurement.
{"formula": "C6H3ClF5N", "space_group": "P-1", "property": "Bader charges", "method": {"name": "r²SCAN+rVV10, with Bader's analysis of the density", "program": "our DFT code", "known_error": "In our tests on over 100 crystals, our DFT code's and VASP's mean charges of an element differed by 0.01 e in the median, and by about 0.3 e at most, in perchlorates, where our DFT code's match a calculation with all the electrons."}, "notes": ["Sites are numbered by element in the order of the structure's list, and are given only where an element's atoms differ by 0.05 e or more.", "A Bader charge is not an oxidation state: in a salt it's usually smaller, and in an alloy it also counts how the atoms share the space.", "Our own script averages the atoms' charges, and gives any maximum of the density on a bond between two like atoms of a non-metal or metalloid to those atoms.", "The remaining notes are on the crystal's structure and ground state.", "In a crystal of molecules, the gap in r²SCAN+rVV10 was typically 35 to 45% narrower than by G₀W₀ in our tests."], "values": {"mean_charges_e": {"C": 0.62, "H": 0.51, "N": -1.2, "Cl": -0.72, "F": -0.66}, "charges_of_unlike_sites_e": {"C1": 0.66, "C2": 0.63, "C3": 0.66, "C4": 0.44, "C5": 0.67, "C6": 0.65}, "mean_basin_volumes_Å3": {"C": 8.2, "H": 2.4, "N": 12.7, "Cl": 33.4, "F": 15.7}}, "structure": {"cell": {"a": 4.835, "b": 6.175, "c": 13.142, "alpha": 96.27, "beta": 95.37, "gamma": 99.16}, "sites": [["C", "2i", 0.0445, 0.2476, 0.0978], ["C", "2i", 0.0748, 0.9055, 0.7488], ["C", "2i", 0.1394, 0.8897, 0.8524], ["C", "2i", 0.1729, 0.2118, 0.3057], ["C", "2i", 0.2926, 0.3668, 0.1516], ["C", "2i", 0.356, 0.347, 0.255], ["H", "2i", 0.0882, 0.252, 0.4581], ["H", "2i", 0.2249, 0.0215, 0.4232], ["H", "2i", 0.4345, 0.2686, 0.4446], ["N", "2i", 0.2339, 0.1904, 0.4126], ["Cl", "2i", 0.2085, 0.7091, 0.4432], ["F", "2i", 0.0159, 0.7389, 0.0018], ["F", "2i", 0.2575, 0.0309, 0.7005], ["F", "2i", 0.3764, 1.0053, 0.9038], ["F", "2i", 0.4019, 0.5432, 0.695], ["F", "2i", 0.4732, 0.4939, 0.1039]], "relaxed_in": "r²SCAN+rVV10", "starting_structure": "a measured one from the Crystallography Open Database"}, "ground_state": {"method": "r²SCAN+rVV10", "program": "our DFT code", "energy_above_hull_meV_per_atom": 255, "magnetic_order": "none"}, "notes_on_the_results": {"notes": ["The basins leave out 5% of the cell, where the density is under 0.001 electrons per bohr³.", "The remaining notes are on the crystal's structure and ground state.", "Its volume ends 7% smaller than in the measured structure from which it began. The calculation leaves out thermal and zero-point expansion."]}, "run_times": {"this_property": ["Our DFT code, r²SCAN+rVV10 single point with Bader charges (32 atoms, 120 k-points): 32 s on 16 vCPUs (Intel Xeon)."]}}